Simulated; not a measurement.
{"material": "amorphous SiO₂/largely crystalline HfO₂ with an oxide layer of 75% La and 25% Ac", "family": "dipole layers between amorphous silica and largely crystalline hafnia", "design": {"dopant": "Ac", "codopant": "La", "share": 75}, "added_cations_1e14_per_cm2": {"Ac": 1.81, "La": 5.44}, "method": "Learned potentials made this structure. NEP89 quenched the two films, and PET-MAD relaxed them, and then, with every mass set to 25 u, melted the middle of the stack at 5000 K, held it at 3200 K for 4.5 ps, cooled it to 1400 K in 9 ps and then to 100 K, and relaxed it. r²SCAN at 500 eV (PAW, Γ point, dipole correction) then relaxed it for up to 12 steps, towards 0.12 eV/Å. Atoms tagged 0 stayed where the potentials put them, and those tagged 2 moved as one body. The undoped stacks' and crystalline oxides' values were calculated beforehand in the DFT code, with the same PAW files. A threshold shift is the vacuum step of a blank, which is the same stack with a layer of HfO₂, less this stack's.", "check_against_measurements": "This method missed its check: for six elements, differences between mean shifts were 0.32 V off, where 0.25 was allowed and predicting no change gives 0.44. That supports a large change's direction, and not its size. The other quantities are unchecked. No measured shift was compared for Ac.", "limits": "There is no silicon channel, gate metal or fixed charge, and the layer was put at the interface by hand. The potentials have no explicit long-range electrostatics. PET-MAD's energies favour large dipoles more than r²SCAN's do, so it probably exaggerates differences between layers. The slab's free faces can set its gap. The melt's height is fixed by an assumed volume for each oxide, which the added thickness mostly repeats.", "note": "This is one small glass. Its step scatters from glass to glass by 0.6 to 1.2 V, depending on the layer, so only the mean of many is a prediction. A state's shares are as the DFT code divides it among the atoms, and another division would give other shares.", "zero_of_the_shifts": "The blank only adds HfO₂ to HfO₂, which should shift nothing, yet its vacuum step lies 0.26 ± 0.05 V from that of the stack with no layer, for an unknown cause. So the zero of these shifts is unsure by about that much, and those from the blank were mostly more negative than the measured ones.", "threshold_shift_of_all_cells_V": {"mean": -0.598, "standard_error": 0.068, "cells": 128, "mean_from_the_stack_with_no_layer": -0.333}, "r2SCAN": {"vacuum_step_hafnia_less_silica_eV": -1.287, "slab_gap_eV": 4.129, "highest_filled_state_shares": {"O": 0.93, "Si": 0.01, "Hf": 0.01, "La": 0.02, "Ac": 0.02}, "lowest_empty_state_shares": {"O": 0.44, "Si": 0.0, "Hf": 0.55, "La": 0.01, "Ac": 0.0}, "threshold_shift_V": -0.489, "largest_force_left_eV_per_angstrom": 0.466, "dopants": {"Ac": {"effective_coordination_number": 5.28, "oxygen_bond_angstrom": 2.499, "share_of_its_oxygens_on_Si": 0.4, "share_of_its_oxygens_on_Hf": 0.5}, "La": {"effective_coordination_number": 4.71, "oxygen_bond_angstrom": 2.396, "share_of_its_oxygens_on_Si": 0.4, "share_of_its_oxygens_on_Hf": 0.56}}, "Si_O_Si_bridges": 43, "oxygens_on_one_Si": 10, "O_O_bonds": 0}, "structure_from_the_learned_potentials": {"cell_angstrom": [10.5, 10.5, 30.0], "elements": "O O Si O Si Si Si O O O O Si O O O O O O O Si O Si O Si O Si Si O O Si O Si O O O O O Si O O Si O Si Si O O Si O O O O Si Si O O O Si O Si O O O O O O O O Si O Si Si O O O O O Hf O O Hf Hf Hf O O Hf O O O O O Hf O O Hf Hf Hf Hf O O O O O Hf O Hf O O O Hf O O O O O O O Hf Hf Hf Hf Hf O Hf Hf O O O O O O Hf O O Hf O O O Hf O O Hf O O O O La La O O La O O O O La Ac O La O O Ac O La O", "tags": "10101110010010010110101010010010010000111011101000000100111001110110001011212111111121122221121212111121122121122222111111212111111121111221111111111111111111111111", "positions_angstrom": [[5.848, 2.238, 14.62], [4.858, 1.587, 7.612], [5.14, 7.068, 9.46], [4.294, 5.002, 6.69], [0.421, 2.917, 11.64], [3.024, 1.474, 11.426], [5.207, 5.544, 12.052], [9.667, 4.363, 6.094], [8.791, 8.791, 8.238], [3.701, 1.226, 9.942], [9.619, 6.216, 7.758], [8.195, 3.984, 6.715], [4.632, 6.041, 10.636], [8.882, 0.385, 5.143], [7.023, 5.058, 6.359], [10.052, 3.418, 10.362], [2.601, 3.229, 5.878], [5.833, 4.003, 12.287], [10.439, 1.52, 12.322], [2.325, 1.642, 5.979], [4.096, 5.762, 13.173], [7.65, 1.052, 5.989], [2.189, 0.186, 11.945], [9.894, 7.629, 8.494], [6.504, 6.496, 12.421], [5.708, 5.776, 6.947], [1.197, 8.036, 6.218], [10.416, 9.573, 11.442], [0.794, 8.129, 7.816], [0.125, 5.529, 6.664], [5.885, 8.383, 9.998], [8.999, 10.402, 8.243], [2.305, 1.253, 7.582], [7.466, 2.924, 10.613], [0.942, 1.291, 5.236], [7.701, 0.554, 7.541], [5.988, 5.991, 8.534], [3.509, 1.893, 8.489], [7.128, 10.125, 16.293], [8.662, 7.78, 11.91], [6.999, 2.794, 12.199], [0.524, 9.231, 5.366], [8.065, 6.292, 12.034], [4.574, 1.392, 13.987], [9.721, 4.038, 15.285], [8.339, 3.732, 8.312], [9.388, 4.249, 13.732], [3.242, 3.494, 8.499], [4.696, 9.592, 7.055], [5.389, 7.23, 6.285], [7.774, 2.646, 5.936], [4.857, 0.524, 6.354], [4.173, 8.086, 6.963], [8.28, 5.354, 10.698], [3.883, 7.493, 8.456], [3.593, 0.827, 5.37], [8.552, 3.913, 9.923], [3.992, 7.468, 15.404], [10.256, 7.971, 11.509], [1.544, 5.079, 7.324], [6.196, 0.616, 5.456], [0.712, 9.953, 13.968], [1.991, 2.727, 11.262], [10.273, 7.354, 10.016], [0.556, 6.672, 5.597], [8.785, 0.377, 9.746], [0.24, 3.972, 12.862], [10.387, 0.167, 5.723], [2.803, 8.039, 6.102], [2.924, 4.26, 7.094], [0.623, 0.057, 12.493], [10.269, 0.291, 7.333], [4.908, 2.618, 21.252], [8.317, 0.949, 22.028], [5.935, 4.395, 23.033], [8.178, 3.207, 13.299], [1.661, 6.141, 24.01], [4.886, 6.117, 21.574], [5.11, 0.457, 19.041], [1.544, 6.331, 20.319], [6.536, 5.953, 17.89], [3.268, 0.332, 17.969], [4.486, 6.309, 18.012], [8.329, 7.901, 22.001], [9.346, 0.893, 23.788], [7.302, 2.744, 20.426], [9.585, 7.456, 17.993], [5.934, 0.894, 23.04], [8.132, 2.642, 24.135], [2.99, 7.893, 23.971], [6.823, 6.147, 22.415], [0.207, 8.019, 20.437], [0.819, 7.298, 12.476], [1.661, 9.638, 24.014], [3.981, 7.878, 22.175], [6.824, 2.644, 22.415], [1.351, 2.334, 19.64], [8.13, 6.137, 24.13], [8.215, 4.696, 18.017], [2.804, 0.77, 20.209], [9.816, 2.714, 19.67], [2.893, 4.596, 16.219], [9.348, 4.393, 23.775], [0.195, 0.56, 20.55], [5.62, 2.363, 19.24], [2.986, 0.891, 23.961], [10.409, 2.635, 23.072], [7.352, 9.715, 20.385], [6.824, 9.645, 22.418], [8.33, 4.409, 22.046], [2.42, 6.065, 22.179], [8.129, 9.639, 24.141], [10.408, 6.14, 23.074], [10.408, 9.639, 23.083], [5.933, 7.895, 23.042], [0.621, 4.388, 24.848], [3.837, 4.382, 22.096], [3.849, 0.876, 22.103], [6.61, 9.866, 18.206], [8.667, 4.41, 19.966], [3.315, 4.536, 18.164], [7.481, 6.147, 20.251], [9.346, 7.893, 23.784], [8.68, 7.993, 19.744], [2.988, 4.395, 23.96], [2.892, 7.894, 20.453], [1.232, 1.106, 18.138], [2.426, 9.69, 22.19], [1.311, 3.716, 18.108], [9.869, 1.091, 15.925], [3.189, 7.699, 17.239], [4.863, 9.639, 21.634], [0.62, 0.893, 24.857], [8.784, 0.953, 20.001], [3.628, 2.428, 18.3], [4.678, 9.203, 17.344], [2.786, 4.471, 20.225], [1.66, 2.64, 24.008], [0.619, 7.887, 24.855], [6.486, 6.06, 15.965], [1.536, 9.552, 20.35], [5.521, 4.067, 18.181], [8.996, 9.893, 18.67], [2.486, 2.631, 22.142], [2.1, 9.168, 18.394], [2.331, 8.187, 13.909], [5.92, 8.569, 15.113], [3.376, 2.337, 14.562], [7.316, 1.45, 18.344], [10.5, 5.666, 17.152], [2.509, 0.167, 16.176], [6.988, 7.895, 18.369], [2.012, 6.298, 18.36], [1.416, 7.672, 16.055], [4.751, 4.543, 14.971], [1.413, 2.359, 15.832], [4.302, 1.646, 12.352], [0.121, 9.608, 16.796], [10.33, 5.413, 19.899], [4.682, 10.279, 14.19], [7.868, 2.065, 15.987], [8.804, 5.695, 13.351], [6.656, 0.073, 10.298], [6.804, 1.208, 12.284]]}, "structure_after_r2SCAN": {"cell_angstrom": [10.5, 10.5, 30.0], "elements": "O O Si O Si Si Si O O O O Si O O O O O O O Si O Si O Si O Si Si O O Si O Si O O O O O Si O O Si O Si Si O O Si O O O O Si Si O O O Si O Si O O O O O O O O Si O Si Si O O O O O Hf O O Hf Hf Hf O O Hf O O O O O Hf O O Hf Hf Hf Hf O O O O O Hf O Hf O O O Hf O O O O O O O Hf Hf Hf Hf Hf O Hf Hf O O O O O O Hf O O Hf O O O Hf O O Hf O O O O La La O O La O O O O La Ac O La O O Ac O La O", "tags": "10101110010010010110101010010010010000111011101000000100111001110110001011212111111121122221121212111121122121122222111111212111111121111221111111111111111111111111", "positions_angstrom": [[5.091, 1.473, 14.777], [4.858, 1.587, 7.612], [5.055, 6.948, 9.502], [4.294, 5.002, 6.69], [0.134, 2.824, 11.679], [2.65, 1.268, 11.343], [4.873, 5.27, 12.031], [9.667, 4.363, 6.094], [8.791, 8.791, 8.238], [3.564, 1.289, 9.977], [9.619, 6.216, 7.758], [8.195, 3.984, 6.715], [4.437, 5.9, 10.61], [8.882, 0.385, 5.143], [7.023, 5.058, 6.359], [9.898, 3.475, 10.398], [2.601, 3.229, 5.878], [5.352, 3.687, 11.992], [9.957, 1.396, 11.993], [2.325, 1.642, 5.979], [3.811, 5.473, 13.195], [7.65, 1.052, 5.989], [1.602, 0.032, 11.31], [9.894, 7.629, 8.494], [6.179, 6.135, 12.555], [5.708, 5.776, 6.947], [1.197, 8.036, 6.218], [9.738, 9.381, 11.565], [0.794, 8.129, 7.816], [0.125, 5.529, 6.664], [5.826, 8.196, 10.124], [8.999, 10.402, 8.243], [2.305, 1.253, 7.582], [7.253, 2.702, 10.422], [0.942, 1.291, 5.236], [7.701, 0.554, 7.541], [5.988, 5.991, 8.534], [3.509, 1.893, 8.489], [6.044, 9.004, 16.44], [8.348, 7.41, 12.005], [6.562, 2.573, 11.917], [0.524, 9.231, 5.366], [7.748, 5.949, 12.189], [3.808, 0.67, 14.138], [8.934, 3.272, 15.315], [8.339, 3.732, 8.312], [8.836, 3.767, 13.789], [3.242, 3.494, 8.499], [4.696, 9.592, 7.055], [5.389, 7.23, 6.285], [7.774, 2.646, 5.936], [4.857, 0.524, 6.354], [4.173, 8.086, 6.963], [7.95, 5.103, 10.811], [3.883, 7.493, 8.456], [3.593, 0.827, 5.37], [8.367, 3.777, 9.929], [2.941, 6.635, 15.561], [9.88, 7.777, 11.565], [1.544, 5.079, 7.324], [6.196, 0.616, 5.456], [0.517, 10.214, 13.731], [1.742, 2.648, 11.45], [10.094, 7.295, 10.037], [0.556, 6.672, 5.597], [8.845, 0.416, 9.715], [-0.199, 3.625, 13.069], [10.387, 0.167, 5.723], [2.803, 8.039, 6.102], [2.924, 4.26, 7.094], [0.208, -0.017, 12.188], [10.269, 0.291, 7.333], [3.732, 1.628, 21.396], [7.129, -0.051, 22.182], [4.741, 3.396, 23.179], [7.661, 2.911, 13.072], [0.466, 5.142, 24.156], [3.702, 5.121, 21.724], [3.954, -0.504, 19.259], [0.388, 5.322, 20.457], [5.388, 4.974, 18.038], [2.15, -0.646, 18.178], [3.367, 5.364, 18.138], [7.133, 6.874, 22.146], [8.151, -0.106, 23.934], [6.144, 1.731, 20.58], [8.389, 6.452, 18.166], [4.739, -0.104, 23.187], [6.937, 1.643, 24.281], [1.795, 6.894, 24.118], [5.629, 5.148, 22.561], [-0.973, 7.017, 20.579], [0.488, 7.225, 12.537], [0.466, 8.64, 24.16], [2.791, 6.88, 22.328], [5.629, 1.645, 22.562], [0.16, 1.371, 19.679], [6.935, 5.138, 24.276], [7.079, 3.66, 18.102], [1.604, -0.201, 20.343], [8.624, 1.7, 19.714], [1.846, 3.76, 16.325], [8.153, 3.394, 23.921], [-1.0, -0.434, 20.643], [4.464, 1.391, 19.378], [1.791, -0.108, 24.107], [9.214, 1.636, 23.218], [6.157, 8.717, 20.559], [5.629, 8.646, 22.564], [7.146, 3.413, 22.177], [1.23, 5.058, 22.329], [6.934, 8.64, 24.287], [9.213, 5.141, 23.22], [9.213, 8.64, 23.229], [4.738, 6.896, 23.188], [-0.574, 3.389, 24.994], [2.641, 3.381, 22.236], [2.655, -0.113, 22.241], [5.421, 8.868, 18.323], [7.504, 3.404, 20.074], [2.208, 3.574, 18.259], [6.301, 5.12, 20.356], [8.151, 6.894, 23.93], [7.478, 6.991, 19.908], [1.793, 3.396, 24.106], [1.708, 6.899, 20.617], [0.109, 0.145, 18.196], [1.239, 8.703, 22.348], [0.188, 2.768, 18.184], [8.818, 0.052, 15.962], [2.059, 6.76, 17.39], [3.668, 8.643, 21.796], [-0.574, -0.106, 25.003], [7.582, -0.041, 20.16], [2.505, 1.447, 18.389], [3.507, 8.257, 17.603], [1.629, 3.478, 20.349], [0.465, 1.641, 24.154], [-0.575, 6.888, 25.001], [5.369, 5.115, 16.088], [0.347, 8.552, 20.528], [4.378, 3.133, 18.392], [7.782, 8.887, 18.859], [1.307, 1.64, 22.306], [0.942, 8.221, 18.592], [1.521, 8.124, 14.356], [4.992, 7.471, 15.131], [2.604, 1.553, 14.789], [6.138, 0.459, 18.467], [9.452, 4.734, 17.268], [1.469, -0.886, 16.303], [5.803, 6.904, 18.548], [0.896, 5.332, 18.516], [0.3, 6.863, 16.27], [3.595, 3.869, 14.885], [0.444, 1.348, 15.801], [3.667, 1.105, 12.55], [-1.103, 8.633, 17.105], [9.179, 4.377, 20.066], [3.801, 9.544, 14.285], [6.938, 1.31, 16.243], [8.415, 5.316, 13.545], [6.714, -0.206, 10.221], [6.2, 1.03, 11.997]]}, "run_times": ["melt and quench of 2 cells with the learned potential PET-MAD, 64 runs (164 atoms): 1,995 to 6,386 s each on 4 vCPUs (AMD EPYC, Intel Xeon).", "r²SCAN relaxation, 128 runs (164 atoms): 280 to 3,078 s each on 16 vCPUs (AMD EPYC, Intel Xeon).", "HSE06 single point, 4 runs (164 atoms): 790 to 1,304 s each on 16 vCPUs (AMD EPYC, Intel Xeon)."]}